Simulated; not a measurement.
{"formula": "CsCuZrTeS2", "space_group": "Cmcm", "property": "band gap", "method": {"name": "HSE06, without phonons or spin–orbit coupling, but for the values that name the coupling", "program": "dft", "known_error": "In our tests on nine compounds of Cu with an early transition metal, HSE06 was usually too wide, by 0.3 eV on average, and in two such oxides of Ag it was within 0.25."}, "notes": ["The change that spin–orbit coupling makes to the gap is from HSE06 made self-consistent with it.", "The remaining notes are on the crystal's structure and ground state.", "r²SCAN+rVV10 puts Cu's and Ag's filled d levels too high, so such a compound's gap is typically 0.6 to 1.1 eV too narrow, and can close."], "caution": "Some of these results are doubtful; see the notes after them.", "structure": {"cell": {"a": 3.852, "b": 16.588, "c": 10.397}, "sites": [["Cs", "4c", 0, 0.2255, 0.25], ["Cu", "4c", 0, 0.5237, 0.25], ["Zr", "4a", 0, 0, 0], ["Te", "4c", 0, 0.9191, 0.25], ["S", "8f", 0, 0.403, 0.5653]], "relaxed_in": "r²SCAN+rVV10", "starting_structure": "a calculated one from the Open Quantum Materials Database"}, "values": {"band_gap_eV": 0.39, "gap_type": "direct", "valence_top_at": "Γ", "conduction_bottom_at": "Γ", "least_direct_gap_eV": 0.39, "band_gap_with_spin_orbit_eV": 0.34, "least_direct_gap_with_spin_orbit_eV": 0.34}, "ground_state": {"method": "r²SCAN+rVV10", "program": "dft", "energy_above_hull_meV_per_atom": 44, "band_gap_eV": 0.0, "band_gap_with_spin_orbit_eV": 0.0, "magnetic_order": "none"}, "notes_on_the_results": {"notes": ["In so narrow a gap the coupling may have inverted the bands, which this calculation doesn't check."]}, "run_times": {"this_property": ["HSE06 single point with band energies, 6 runs (12 atoms): from 15 s (10 k-points, bands at 5 k-points) to 65 s (81 k-points, bands at 5 k-points) on 16 vCPUs, summing to 3.2 min.", "HSE06 single point, 3 runs (12 atoms): from 10 s (10 k-points) to 47 s (48 k-points) on 16 vCPUs (Intel Xeon), summing to 94 s.", "HSE06+SOC single point (12 atoms, 48 k-points): 4.9 min on 16 vCPUs (Intel Xeon).", "HSE06+SOC single point with band energies (12 atoms, 48 k-points, bands at 4 k-points): 3.5 min on 32 vCPUs (AMD EPYC).", "Together these used 4.4 vCPU-hours."]}}